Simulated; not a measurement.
{"formula": "Cs2MgH4", "space_group": "I4/mmm", "property": "relaxed structure and formation energy", "method": {"name": "r²SCAN", "program": "dft", "known_error": "On compounds other than oxides and halides in our tests, it missed measured formation enthalpies by 0.06 eV per atom and volumes by 1.6% on average. Its competing phases and elements may have used any of our builds. Put on one zero, their energies agreed within 0.13 meV per atom in nine of ten, but about one magnetic run in fifty ended in another state."}, "notes": ["A learned potential took the relaxation's first steps, and DFT finished it. No distortion of lower symmetry was looked for, except any that an order of spins or orbitals brings, so the crystal may be unstable against one.", "The hull is built from a list of measured and predicted phases of these elements, in the same method. Most of those were relaxed by a learned potential and then loosely by DFT, which in a few left the potential's cell as it was.", "The formation energy leaves out zero-point energy, which matters with so much hydrogen.", "A label such as H1 counts that element's sites, in the structure's order.", "The measured crystal that matches it was made under high pressure, and may be only metastable at normal pressure.", "The formation energy is relative to bcc Cs, hcp Mg and H₂ molecules.", "The gap in r²SCAN is typically 20 to 30% too narrow, by our tests."], "values": {"formation_energy_eV_per_atom": -0.325, "energy_above_hull_meV_per_atom": 6, "cohesive_energy_eV_per_atom": 2.1, "band_gap_eV": 3.53, "gap_is_direct": false, "least_direct_gap_eV": 3.75, "density_g_per_cm3": 3.57, "volume_Å3_per_atom": 19.53, "magnetic_order": "none", "dimensions_of_bonding": 3, "is_polar": false, "nearest_neighbours_Å": {"Mg–H": 1.94, "Cs–H": 3.04}, "neighbours": {"Cs": "9 H (4 at 3.04, 4 at 3.05 and 1 at 3.31 Å)", "Mg": "6 H (2 at 1.94 and 4 at 2.15 Å) [MgH₆ octahedron, uneven bonds]", "H1": "2 Mg at 2.15 Å (180° apart) and 4 Cs at 3.05 Å", "H2": "1 Mg at 1.94 Å and 5 Cs (4 at 3.04 and 1 at 3.31 Å)"}, "shortest_distances_of_other_pairs_Å": {"Cs–Mg": 3.73}, "lowest_mixture_of_other_formulas": [{"formula": "Cs3MgH5", "space_group": "I4/mcm", "share_of_atoms": 0.514, "formation_energy_eV_per_atom": -0.318, "structure_is_from": "the Materials Project"}, {"formula": "Cs4Mg3H10", "space_group": "Cmce", "share_of_atoms": 0.486, "formation_energy_eV_per_atom": -0.346, "structure_is_from": "the Materials Project"}], "energy_above_that_mixture_meV_per_atom": 6}, "measured": ["Measured at an unlisted temperature: a = 4.313 Å and c = 14.726 Å (Bertheville et al., Journal of Alloys and Compounds 330, 152, 2002; COD 1531180). That crystal had deuterium in place of hydrogen. That crystal was made under high pressure. The relaxed volume is 0.2% smaller. In the measured cell, the relaxed fractional coordinates put every atom within 0.10 Å of its measured place.", "Measured on Cs2MgH4 (Pnma): volume 23.59 Å³/atom (diffraction)."], "structure": {"cell": {"a": 4.291, "c": 14.844}, "sites": [["Cs", "4e", 0, 0, 0.3535], ["Mg", "2a", 0, 0, 0], ["H", "4c", 0, 0.5, 0], ["H", "4e", 0, 0, 0.1305]], "relaxed_in": "r²SCAN", "before_relaxation": {"source": "a measured one, of the deuterated compound, from the Crystallography Open Database", "space_group": "I4/mmm", "cell": {"a": 4.313, "c": 14.726}, "sites": [["Cs", "4e", 0, 0, 0.358], ["Mg", "2a", 0, 0, 0], ["H", "4c", 0, 0.5, 0], ["H", "4e", 0, 0, 0.137]]}}, "notes_on_the_results": {"notes": ["Through its 6 H, Mg shares corners with 4 Mg (Mg–H–Mg 180°). That count leaves out Cs.", "Another structure of this formula, a measured one (COD 1520850) in space group Pnma, is level with the crystal, and its volume is about 22% larger.", "The relaxed crystal is itself among the listed phases, one from the Materials Project, and the Materials Project or the COD lists a sample in its space group.", "No moments survive from a start with parallel spins.", "The band gap is indirect, from a point near k = (0.35, 0, 0) to a point near k = (0.24, 0.24, 0). The least direct gap lies at a point near k = (0.5, 0, 0). Here k is in the reciprocal axes of the conventional cell."]}, "run_times": {"relaxation_and_ground_state": ["The learned potential PET-MAD, first guess at the structure, which DFT may not use (7 atoms): 14 s on 4 vCPUs (Intel Xeon).", "r²SCAN single point, 2 runs (7 atoms): 5 s (64 k-points, spin-polarised) and 7 s (288 k-points) on 4 vCPUs (AMD EPYC).", "r²SCAN relaxation (7 atoms, 64 k-points, 6 steps): 8 s on 4 vCPUs (AMD EPYC).", "r²SCAN single point with band energies, 3 runs (7 atoms, 64 k-points): from 6 s (bands at 34 k-points) to 7 s (bands at 43 k-points) on 4 vCPUs (AMD EPYC), summing to 20 s.", "Together these used 3.6 vCPU-minutes."]}}